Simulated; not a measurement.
{"formula": "Ba2MgWO6", "space_group": "Fm-3m", "property": "elastic stiffness", "method": {"name": "r²SCAN, from the stresses under strains of about 1% with the atoms relaxed, at 0 K", "program": "dft", "known_error": "In our tests of r²SCAN on semiconductors and insulators without moments, the bulk modulus was typically 6% from the measured one (167 crystals), and the shear modulus 4%, mostly too high (57)."}, "notes": ["The constants are the independent ones, in Voigt's notation.", "The first three moduli are a polycrystal's, as Hill's means of Reuss's and Voigt's bounds, and they give the sound speeds and the Debye temperature. The hydrostatic bulk modulus is a single crystal's, in the limit of zero pressure. The minimum conductivity is Cahill's estimate of what vibrations alone would carry in the same solid fully disordered, at high temperature, and isn't the crystal's.", "An elastically stable crystal can still have unstable vibrations.", "The values leave out spin–orbit coupling.", "The remaining notes are on the crystal's structure and ground state.", "In a wide-gap oxide of Ti, V, Nb, Ta, Mo or W, the gap in r²SCAN is typically 0 to 15% below the measured edge of absorption, by our tests."], "structure": {"cell": {"a": 8.113}, "sites": [["Ba", "8c", 0.25, 0.25, 0.25], ["Mg", "4a", 0, 0, 0], ["W", "4b", 0.5, 0.5, 0.5], ["O", "24e", 0.262, 0, 0]], "relaxed_in": "r²SCAN", "starting_structure": "a measured one from the Crystallography Open Database"}, "values": {"bulk_modulus_GPa": 136, "shear_modulus_GPa": 82.1, "young_modulus_GPa": 205, "poisson_ratio": 0.25, "elastically_stable": true, "elastic_constants_GPa": {"C11": 217, "C12": 94.8, "C44": 100}, "density_g_per_cm3": 7.2, "hydrostatic_bulk_modulus_GPa": 136, "bulk_modulus_bounds_GPa": [136, 136], "shear_modulus_bounds_GPa": [79.7, 84.5], "universal_anisotropy_index": 0.3, "bulk_over_shear_modulus": 1.65, "young_moduli_along_x_y_z_GPa": [159, 159, 159], "linear_compressibilities_along_x_y_z_per_TPa": [2.46, 2.46, 2.46], "longitudinal_sound_speed_km_per_s": 5.83, "transverse_sound_speed_km_per_s": 3.38, "mean_sound_speed_km_per_s": 3.75, "debye_temperature_K": 470, "minimum_lattice_thermal_conductivity_W_per_m_K": 1.2}, "measured": ["The measured bulk modulus is 137 GPa (quoted by Sahnoun et al., 2013).", "Crystals usually soften as they warm, so a modulus that is measured at room temperature tends to lie below the true one at 0 K."], "ground_state": {"method": "r²SCAN", "program": "dft", "energy_above_hull_meV_per_atom": 0, "magnetic_order": "none"}, "run_times": {"this_property": ["r²SCAN relaxation in a fixed cell for the elastic constants, 2 runs (10 atoms, 5×5×5 k-mesh): 30 s (5 steps) and 36 s (4 steps) on 4 vCPUs (AMD EPYC)."]}}